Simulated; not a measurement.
{"formula": "Ba3V2Se3S4", "space_group": "P6_3", "property": "magnetocrystalline anisotropy and orbital moments", "method": {"name": "r²SCAN with spin–orbit coupling, in the projected form, by second variation, without the spins' canting", "program": "dft", "known_error": "Our tests hardly cover such a crystal, and so don't give its error. r²SCAN has no unique form for spins that can tilt. On 60 random magnets with small cells, in the DFT code but with older PAW data and coarser k-meshes, the spin–orbit part in its multicollinear form, which we trust less, differed from the projected form's by a median of 21%, and had the other sign for 6."}, "notes": ["These values belong to the calculated collinear order, which may well not be the real one, and another order would have others.", "The anisotropy is for 0 K, and includes the dipolar energy. We haven't tested the orbital moments against measurements.", "An element's sites are numbered as they come in the structure.", "The remaining notes are on the crystal's structure and ground state.", "r²SCAN+rVV10 can choose the wrong magnetic order, or give one to a crystal that really has none."], "caution": "Some of these results are doubtful; see the notes after them.", "values": {"anisotropy_constant_MJ_per_m3": 0.027, "anisotropy_energy_meV_per_magnetic_atom": 0.054, "easy_axis": "c", "hard_axis": "[1 0.62 0]", "direction_is_clear_of_the_known_error": null, "spin_magnetisation_T": 0.07, "orbital_moments_μB": {"spins along c": {"V1": -0.029}, "spins along [−0.17 1 0]": {"V1": -0.024}}}, "structure": {"cell": {"a": 11.228, "c": 5.971}, "sites": [["Ba", "6c", 0.1482, 0.3643, 0], ["V", "2a", 0, 0, 0.2316], ["V", "2b", "1/3", "2/3", 0.5388], ["Se", "6c", 0.112, 0.577, 0.6578], ["S", "2b", "1/3", "2/3", 0.1836], ["S", "6c", 0.0808, 0.2015, 0.481]], "relaxed_in": "r²SCAN+rVV10", "starting_structure": "a guess, made by putting other elements into another crystal's structure, and relaxing or resizing it with learned potentials"}, "ground_state": {"method": "r²SCAN+rVV10", "program": "dft", "energy_above_hull_meV_per_atom": 0, "magnetic_order": "ferromagnetic", "kind_of_order_is_decided_in_this_method": false}, "notes_on_the_results": {"notes": ["These values may be far off, even in sign, since it is an insulator whose V has 2 of one spin's d orbitals, and none of the other's, over 80% full.", "Spin–orbit coupling is added to the collinear state by second variation. In r²SCAN the spin moments within atomic spheres are V1 1.73, S2 −0.03 μB. Without spin–orbit coupling, and on a rough k-mesh, the gap is about 0.3 eV.", "The easiest direction comes out as c. Spins along [−0.17 1 0] cost 0.054 meV per magnetic atom more, and along [1 0.62 0], the hardest, 0.092. The barrier between the first two is K = 0.0267 MJ/m³, to within about 0.0002 from the k-points and their smearing. In our tests on insulators semilocal functionals have missed by as much as this K, so which direction is easiest is in some doubt. The order has less symmetry than the crystal, and these directions are for one of its domains.", "In meV per magnetic atom, the energy along [−0.17 1 0] less that along c is made of +0.0293 from spin–orbit coupling in second variation and +0.0250 from the dipolar fields between the atoms (without a sample's shape). Half the change in each element's spin–orbit energy is Ba −0.0171, V +0.0477, Se −0.0024, S +0.0019. That splits what two elements cause together equally between them, and would add up to the first part if second order were exact.", "Orbital moments are means over a site's atoms, projected on orthogonalised (Löwdin) atomic orbitals, in second variation, and positive where parallel to the atom's spin.", "The anisotropy field 2|K|/M would be 0.94 T and the hardness 2.56, but no field, magnetic hardness or energy product is given as a value where μ₀M is under 0.2 T.", "The dipolar part is summed over the spin density of the run without spin–orbit coupling. It leaves out each atom's field on itself, taking an atom to be all the points that lie nearest to it. With touching spheres as the atoms, it would be +0.0232 meV per magnetic atom, in place of +0.0250.", "In its projected form, r²SCAN sees the spin density only along the direction that is being tested, so a tilt of the spins away from that direction has no exchange field. Symmetry lets the spins cant when they lie along some of these directions. The projected form leaves out the energy of that canting, which can exceed the whole anisotropy, and reverse its sign. Second variation in the multicollinear form, which includes canting but can also give an ion a false anisotropy, above all one of spin ½, would make the whole energy along [−0.17 1 0] less that along c +0.077 meV per magnetic atom, in place of +0.054.", "The finest k-mesh has 240 points, with a smearing of 0.05 eV. The directions are compared by their free energies at that smearing. The PAW data and the cutoff, of 495 eV, are the defaults of the DFT code.", "The remaining notes are on the crystal's structure and ground state.", "The magnetic order is undecided, since the lowest states are too close to rank with confidence.", "A distortion to a lower symmetry shifts atoms by up to 0.02 Å, which is averaged out in the structure that is given.", "Calculated moments can open a gap as narrow as this crystal's in one that is really a metal, as r²SCAN's do in TaSe₂, though a real gap may also be wider."]}, "run_times": {"this_property": ["r²SCAN single point (24 atoms, 30 k-points, spin-polarised): 1.8 min on 8 vCPUs (Intel Xeon).", "NumPy and SciPy, dipolar sum over the spin density: 21 s on 8 vCPUs (Intel Xeon).", "r²SCAN single point with force-theorem magnetic anisotropy, continued from the converged state, 3 runs (24 atoms, 30 k-points, spin-polarised): from 2.8 min to 15 min (240-point k-mesh for the non-self-consistent bands) on 8 vCPUs (Intel Xeon), summing to 29 min.", "Together these used 4.2 vCPU-hours."]}}